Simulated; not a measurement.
{"formula": "YAgGa2", "space_group": "Cmcm", "property": "optical response and colour of a metal", "method": {"name": "r²SCAN", "program": "dft", "known_error": "In our tests on 21 metals, its reflectance near 633 nm missed the measured one by 4 percentage points in the median, but by 19 to 28 in copper, TiN and AuAl₂, and in an earlier test by 38 in VN."}, "notes": ["The spectrum is that of independent particles, without local fields or spin–orbit coupling. The free electrons' damping isn't calculated, but taken as 0.1 eV. The transitions between bands are smeared by 0.1 eV, and their lifetimes, which would smooth peaks and dips, are left out.", "A reflectance is a flat surface's at normal incidence, and the colour is that of its mirror reflection in daylight. They and ε are means over polarisations. The film is free-standing and has that mean ε, and the sunlight is AM1.5G. The sphere is far smaller than the wavelength, and a value for a range is a mean over photon energy. The dip is the lowest clear local minimum from 390 to 750 nm, and its place is only rough.", "r²SCAN puts the filled d bands of Ag too high, so any transitions from them begin too low, in a true metal by some tenths of an eV.", "The lowest plasmon is taken as the first energy at which ε₁ rises through zero with an ε₂ under 2, or under 5 if that zero is sharp. The strongest peak of energy loss can lie far higher. Over 8 eV ε₁ often grazes zero, so the plasmon can be many eV wide, and another zero could have counted. Its energy hasn't been tested against measurement."], "caution": "The crystal's structure or ground state is in some doubt; see the notes after the results.", "values": {"unscreened_plasma_energy_of_free_electrons_eV": 4.3, "least_unscreened_plasma_energy_over_polarisations_eV": 3.9, "polarisation_of_plasmon_and_onset": "along b", "lowest_plasmon_eV": 13.67, "interband_onset_eV": null, "reflectance_percent": {"450 nm": 52, "550 nm": 57, "633 nm": 56, "650 nm": 57}, "permittivity_at_633_nm": {"ε1": 0.19, "ε2": 22}, "dip_in_reflectance": {"wavelength_nm": 410, "reflectance_percent": 49}, "interband_ε2": {"0.5 eV": 27, "0.75 eV": 42, "1 eV": 26, "1.25 eV": 23, "1.5 eV": 28, "2 eV": 21, "3 eV": 15, "5 eV": 6.7}, "colour_CIELAB": {"L*": 80, "a*": -3, "b*": 4, "C*": 5}, "sunlight_absorbed_by_an_opaque_piece_percent": 43, "daylight_through_a_10_nm_film_percent": 21, "width_of_hyperbolic_range_eV": 0.0, "absorption_of_a_small_sphere_in_water_um2_per_um3": {"400 to 700 nm": 14, "700 to 1350 nm": 4.8}, "mean_interband_ε2_from_800_to_2500_nm": 30}, "structure": {"cell": {"a": 4.515, "b": 10.4, "c": 6.589}, "sites": [["Y", "4c", 0, 0.0943, 0.25], ["Ag", "4c", 0, 0.7989, 0.25], ["Ga", "8f", 0, 0.3833, 0.0534]], "relaxed_in": "r²SCAN", "starting_structure": "a calculated one from the Alexandria database"}, "ground_state": {"method": "r²SCAN", "program": "dft", "energy_above_hull_meV_per_atom": 62, "magnetic_order": "none"}, "notes_on_the_results": {"notes": ["The free electrons' plasma energy is 4.30 eV (3.9 along a, 4.7 along b and 4.3 along c). The plasmon is given for light polarised along b, where the crystal conducts best. That polarisation's ε₁ first rises through zero at 1.21 eV, but with an ε₂ of 27 that is too damped to count as a plasmon. The lowest zero that is sharp, or has little loss, is the plasmon at 13.67 eV.", "Up to 8 eV, the mean ε₂ of the transitions between bands has local peaks of 49 at 0.7 eV and 28 at 1.5 eV. For light polarised along b, the ε₂ of the transitions between bands is already over 1 at 0.3 eV, the lowest energy that is looked at, so no onset is given. A clear window, in which it stays under 1 just above the plasmon, is looked for only where the plasmon lies under 5 eV.", "At 633 nm, by axis, ε is 8.5 + 21i along a, −3.1 + 23i along b and −4.9 + 21i along c. Depending on the polarisation, it reflects 50% along a, 59% along b and 59% along c, a contrast of 9 points.", "The absorption of a small sphere of it in water has no strong, clear peak between 0.5 and 5 eV, but rises to 79 μm² per μm³ by 5 eV. The sphere's plasmon needs ε₁ near −3.5 and a small ε₂.", "From 1.52 eV to 3.88 eV, ε₁ is negative for one polarisation and positive for another, and that is the widest of several such stretches. But to count as hyperbolic it has to be larger in size than ε₂ in both, and no such range is 0.05 eV wide. Within that stretch it comes nearest at 2.25 eV, where ε is 7.1 + 24i along a, −7.1 + 24i along b and −2.7 + 18i along c.", "The remaining notes are on the crystal's structure and ground state.", "Another structure of this formula, one built by analogy with a form of TbAgGa₂, in space group Pnma, lies 41 meV per atom below the crystal."]}, "run_times": {"this_property": ["r²SCAN single point with independent-particle optics (8 atoms, 480 k-points, 240-point k-mesh for the optics, 114 bands, k·p interpolation between the k-points): 91 s on 4 vCPUs (Intel Xeon)."]}}